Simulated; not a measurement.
{"film": "amorphous In–Ga–Zn oxide (In:Ga:Zn = 1:2:1)", "defect": "one H in an oxygen vacancy", "series": "Single H atoms in oxygen vacancies in amorphous In–Ga–Zn oxide (In:Ga:Zn = 1:2:1), from site to site", "method": "Plane-wave PAW DFT in our DFT code, at the one k-point (¼, ¼, ¼) and at the film's own fixed lattice. r²SCAN found the structures, with the middle of a smooth cutoff at 330 eV in the searches and then at 540 eV. HSE06, DD-PBE0 and HISS are single points at those structures, at 510 eV. DD-PBE0 has 1/ε∞ = 0.287 of exact exchange, by the film's calculated ε∞, and HISS is a double range-separated hybrid. An even number of electrons was relaxed without spin, and then tested for a lower magnetic state in r²SCAN, but in the hybrids only at saddles with a narrow gap. \"HSE06, relaxed\" is no single point, but has each structure converged again in HSE06. At each charge DFT relaxed starting structures about the site, and for a full shell that stayed there a learned potential proposed more. The lowest form at the site was taken, which needn't be the lowest in the cell. Where hops were searched, it then settled, step by step, into any lower minimum that it reaches with its electrons kept, either over less than 0.2 eV or, if that minimum is no hop away, by a way no higher than its lowest hop. Values are for the settled form unless they say otherwise. Only forms with the H on metal were searched, and a hydroxyl beside trapped electrons may lie lower. Further electrons count as the defect's if a metal within 4.2 Å of the H has a good share of them, so their trap may be a new bond beside it. Some starts at −1 moved metals or an O by 1 to 3 Å to make room for one, and how fast such a form arises is unknown. The learned potential followed up only the first round of those starts, and only where that gave a new or lower form. A formation energy has the Fermi level at the conduction edge, counts O from ½O₂ and H from ½H₂ at rest, and has Kumagai and Oba's correction for a charge's images. A level (q/q′) is the Fermi level at which those charges tie. Levels are counted from the same method's conduction edge in the perfect cell, with its atoms at rest, so a negative one is in the gap and a positive one in the band. That edge is at Γ, from a 2×2×2 mesh. Electrons that spread over more than a quarter of the atoms are the band's, and give no value. Atoms' shares and charges, lengths and harmonic wavenumbers are r²SCAN's. A free energy adds the ideal gas and three modes for each atom that comes or goes, and no other change in the film's vibrations or edges. To see whether the glass itself had relaxed, each full shell's form was undone, with any missing O put back in the best of up to 25 holes. A form one hop away wasn't, and may include such a gain. It's the end of one of the lowest few hops, and others may end lower. In, Ga and Zn count as bonded to O within 2.65, 2.35 and 2.5 Å, and to H within 2.45, 2.2 and 2.25. A bond to O is broken or made if it passes that by 0.15 Å on both sides. Coordinates are in Å from the O, the vacant site, the H or the middle of two H.", "film's_making": "The film is modelled by 8 cubic, periodic and stoichiometric cells of 171 atoms, with no surface and no hydrogen of their own. A learned potential cooled each from a melt, at 10 K/ps from 1,900 to 700 K, at no pressure. r²SCAN relaxed the cells to zero pressure, though a cube keeps a shear stress of about 1 GPa, and aged them: it put a vacancy (neutral, and +2) or a proton at each O, or a hydride beside each metal atom, relaxed, undid that and relaxed again, and kept any form that was over 0.04 eV lower with no O–O or metal–metal bond. A wider search can still find lower ones. A sputtered or ALD film isn't made so, and its structure may differ.", "known_errors": "At 34 sites r²SCAN's search was repeated with twice the effort and another seed. Of their 60 forms, 49 kept their energy within 0.05 eV. Seven came out lower, by up to 0.4 eV (about 30% of r²SCAN's gap), and four higher, by up to 0.75. Forms in five compositions were relaxed again in cells eight times as large, in r²SCAN at the lower cutoff and with no new search. Some bare vacancies then gave their electrons to the band, and fell by 0.4 to 1.5 eV (30% of r²SCAN's gap or more), so the small cell can hold forms that a film wouldn't. They were all three neutral ones whose filled level lay within 0.3 eV of the conduction edge, three of 13 from there to 0.7, and seven of nine at +1 within 0.6, but none of 13 deeper forms. With electrons kept at the defect, 39 levels moved by 0.05 eV (root mean square; 4% of that gap), and 81 formation energies by 0.06, but 20 others, in which more than five atoms move over 0.5 Å, by 0.18 (15%). At the same structures, 16 r²SCAN levels differed in VASP by 0.04 eV, and 40 formation energies by 0.07 (root mean squares; 3 and 5% of the gap). From each method's conduction edge, 29 levels lay on average 0.57 eV higher in r²SCAN than in the RPA with G₀W₀'s edge, and 0.40 higher in HSE06 (19 and 14% of G₀W₀'s gap). DD-PBE0's and HISS's differed from the RPA's by 2 and 5% of it (root mean squares), though their gaps are 17% wider. Those tests were made before starts that rearrange the film were added at −1. With about twice the starts, that form's energy then stayed within 0.05 eV at 11 of 16 sites, fell at two, by up to 0.7 eV (about half of r²SCAN's gap), and rose at three, by up to 0.5. In cells eight times as large, 20 forms with two electrons trapped beside one H were relaxed again too. Five of the nine whose filled level lay over r²SCAN's conduction edge or within 0.3 eV of it gave them to the band, but none of 11 deeper ones. With their electrons kept, their levels moved by 0.05 eV (root mean square; 3% of r²SCAN's gap). ", "lab_check": "We found no measured thermodynamic level or formation energy of this defect in an amorphous film, so those and their trends with composition are unchecked. In crystalline ZnO, r²SCAN makes H on an O site a shallow donor, as is observed. Five of hydrogen's harmonic wavenumbers in crystalline ZnO and In₂O₃ were 5.3% from measured ones in r²SCAN (root mean square, with the stretches' anharmonicity taken out), which just misses our bar of 5%. This defect's two were 8% low and 5% high. HSE06's gap of amorphous InGaZnO₄ is 21% under measured ones, and DD-PBE0's and HISS's are 8 to 9% over.", "cell": {"atoms": "In18 Ga36 Zn18 O99", "side_Å": 12.81, "film's_density_g/cm³": 5.66}, "site": "cell 7, site 97 (InGa2), an O that was chosen at random, apart from its cell's others", "that_O_in_the_perfect_film": {"its_metals_(and_how_many_O_each_has)": "Ga at 1.85 Å (5 O), Ga at 1.86 Å (4 O), In at 2.22 Å (7 O)", "Bader_charge_e": -1.33, "electron's_potential_energy_over_the_mean_at_O_eV": 0.44, "atoms_within_3.5_Å_xyz": "O 0.00 0.00 0.00; Ga 0.46 0.15 -1.78; Ga -0.17 1.37 1.25; In -0.08 -2.22 -0.03; O 0.75 -1.68 -1.97; O -2.48 -1.22 -0.02; O 2.10 -1.72 0.58; O 0.32 2.81 0.22; Zn 1.43 -0.92 2.33; Zn -2.01 -0.82 1.90; O -0.37 -1.94 2.16; O 2.48 0.57 -1.48; O 1.06 1.00 2.57; O -1.92 1.23 1.90; O -2.40 1.65 -0.74; O -1.46 -0.31 -2.61; Ga -2.79 0.00 -1.36; O 0.11 1.79 -2.63; Zn 2.05 2.40 -0.53"}, "cell's_gap_eV": {"r²SCAN": 1.63, "HSE06": 2.77, "DD-PBE0": 3.84, "HISS": 3.74, "HSE06, relaxed": 2.82}, "calculated_static_permittivity_in_the_correction": 12.2, "charges": [{"charge": "+1", "starting_structures": "28", "hydrogen_is": "H on metal", "hydrogen": [{"nearest_O_Å": 2.64, "its_metals": "Ga at 1.59 Å (4 O)", "Bader_charge_e": -0.43}], "from_the_chosen_site_Å": 0.24, "film's_change": {"furthest_move": "Ga by 1.19 Å", "move_over_0.5_Å": "1 Ga", "bonds_made": "2 Ga–O and 1 Zn–O"}, "atoms_within_3.5_Å_xyz": "H 0.00 0.00 0.00; Ga 0.36 -0.01 -1.55; In -0.15 -2.46 0.14; O 0.59 -1.86 -1.78; O -2.31 -1.37 0.13; O 0.33 2.69 0.48; O 2.45 0.40 -1.26; O 2.00 -1.81 0.73; O -2.41 1.48 -0.52; O 0.14 1.64 -2.42; O -1.52 -0.35 -2.48; Zn -1.93 -0.78 2.08; Zn 2.02 2.13 -0.26; Zn 1.34 -0.87 2.48; O -0.37 -1.96 2.27; Ga -2.81 -0.15 -1.18; O -1.91 1.18 2.13; Ga -0.28 2.23 2.15; O 0.96 1.02 2.85; In -0.97 2.93 -1.08", "H's_wavenumbers_cm⁻¹": [1803, 767, 720], "formation_energy_eV": {"r²SCAN": 3.12, "HSE06": 3.18, "DD-PBE0": 3.67, "HISS": 3.88, "HSE06, relaxed": 3.21}, "of_which_the_images'_correction_in_r²SCAN_eV": 0.09, "to_add_for_a_free_energy_eV": {"note": "Those two gases can't be in equilibrium together. In H₂, water sets a far lower potential for O, which wasn't calculated."}}, {"charge": "0", "starting_structures": "12, of which 5 gave electrons to the conduction band", "hydrogen_is": "H on metal", "hydrogen": [{"nearest_O_Å": 2.674, "its_metals": "Ga at 1.60 Å (4 O)", "Bader_charge_e": -0.46}], "trapped_electrons": {"of_the_highest_filled_level": "Zn with 3 O has 25% (and gains 0.31 e), In with 5 O has 17% (and gains 0.27 e)", "closest_of_those_metals": "Zn–In at 2.81 Å, against 3.25 in the perfect film"}, "from_the_chosen_site_Å": 0.3, "film's_change": {"furthest_move": "O by 1.65 Å", "move_over_0.5_Å": "4 O, 2 Ga and 1 Zn", "bonds_broken": "2 Zn–O", "bonds_made": "1 In–O, 1 Ga–O and 2 Zn–O"}, "trapped_electrons'_Kohn–Sham_level_eV": {"r²SCAN": -0.22, "HSE06": -0.79, "DD-PBE0": -1.73, "HISS": -1.37, "HSE06, relaxed": -0.85}, "formation_energy_eV": {"r²SCAN": 4.96, "HSE06": 4.88, "DD-PBE0": 4.95, "HISS": 5.28, "HSE06, relaxed": 4.88}}, {"charge": "−1", "starting_structures": "125, of which 65 gave electrons to the conduction band, 5 went to another place or bonding and 1 trapped their charge elsewhere in the film", "hydrogen_is": "H on metal", "hydrogen": [{"nearest_O_Å": 2.633, "its_metals": "Ga at 1.59 Å (4 O)", "Bader_charge_e": -0.45}], "trapped_electrons": {"of_the_highest_filled_level": "Zn with 3 O has 22% (and gains 0.48 e), In with 4 O has 21% (and gains 0.65 e)", "closest_of_those_metals": "Zn–In at 2.54 Å, against 3.25 in the perfect film"}, "from_the_chosen_site_Å": 0.41, "film's_change": {"furthest_move": "O by 2.23 Å", "move_over_0.5_Å": "6 O, 3 Ga, 2 Zn and 1 In", "bonds_broken": "1 In–O, 1 Ga–O and 3 Zn–O", "bonds_made": "1 In–O, 3 Ga–O and 4 Zn–O"}, "atoms_within_3.5_Å_xyz": "H 0.00 0.00 0.00; Ga 0.49 -0.01 -1.51; In -0.13 -2.47 0.17; O 0.67 -1.88 -1.72; O -2.22 -1.52 0.13; O 2.47 0.41 -1.18; O 1.96 -1.76 0.85; O -1.52 -0.35 -2.35; O -2.40 1.45 -0.31; Ga -2.73 -0.15 -1.00; Zn 1.70 2.48 -0.20; In -0.80 2.88 -0.42; O 0.39 1.39 -2.70; Zn 1.28 -1.00 2.64; O -0.37 -2.17 2.35; Ga -0.94 1.39 2.77; O 0.77 0.88 3.09; O -2.40 0.39 2.33; Zn -2.22 -1.51 2.22", "H's_wavenumbers_cm⁻¹": [1773, 753, 739], "trapped_electrons'_Kohn–Sham_level_eV": {"r²SCAN": -0.53, "HSE06": -1.2, "DD-PBE0": -2.15, "HISS": -1.77, "HSE06, relaxed": -1.26}, "formation_energy_eV": {"r²SCAN": 4.8, "HSE06": 4.38, "DD-PBE0": 3.98, "HISS": 4.37, "HSE06, relaxed": 4.33}, "of_which_the_images'_correction_in_r²SCAN_eV": 0.11, "to_add_for_a_free_energy_eV": {"note": "Those two gases can't be in equilibrium together. In H₂, water sets a far lower potential for O, which wasn't calculated."}}], "level_(+1/−1)_from_the_conduction_edge_eV": {"r²SCAN": 0.84, "HSE06": 0.6, "DD-PBE0": 0.16, "HISS": 0.25, "HSE06, relaxed": 0.56}, "stable_charge_at_the_conduction_edge,_before_any_hop": {"r²SCAN": "+1", "HSE06": "+1", "DD-PBE0": "+1", "HISS": "+1", "HSE06, relaxed": "+1"}, "those_methods_agree_on_it": true, "formation_energy_of_this_site's_vacancy_with_no_H,_before_any_settling_elsewhere,_by_charge_eV": {"+2": {"r²SCAN": 3.14, "HSE06": 3.32, "DD-PBE0": 4.28, "HISS": 4.5, "HSE06, relaxed": 3.37}, "0": {"r²SCAN": 4.24, "HSE06": 4.03, "DD-PBE0": 4.12, "HISS": 4.52, "HSE06, relaxed": 4.03}}, "energy_of_filling_it_from_H₂,_for_each_H,_with_electrons_at_the_conduction_edge_eV": {"from charge 0 to +1": {"r²SCAN": -1.12, "HSE06": -0.85, "DD-PBE0": -0.46, "HISS": -0.63, "HSE06, relaxed": -0.82}, "from charge +2 to +1": {"r²SCAN": -0.02, "HSE06": -0.14, "DD-PBE0": -0.62, "HISS": -0.61, "HSE06, relaxed": -0.17}}, "notes": ["At charge 0, in r²SCAN, the highest filled level lies over the conduction edge or within 0.6 eV of it, so in a larger cell the band may take its electrons."], "note_on_the_runs": "A run of rough relaxations has up to four, with the time of all and the steps of the longest.", "run_times": ["rough r²SCAN relaxations of a search, in our DFT code, 21 runs (171 atoms): 40 to 582 s each on 8 vCPUs (AMD EPYC).", "relaxations with a learned potential, and not DFT, 2 runs (171 atoms): 4 to 10 s each on one shared H100.", "rough r²SCAN relaxations of a search, in our DFT code, 68 runs (171 atoms): 132 to 3,790 s each on 4 vCPUs (AMD EPYC, AMD EPYC 9755, Intel Xeon).", "r²SCAN relaxation and single point, in our DFT code, 5 runs (171 atoms): 231 to 981 s each on 8 vCPUs (AMD EPYC, AMD EPYC 9755, Intel Xeon).", "single points in HSE06, DD-PBE0, HISS, with the search for lower states, in our DFT code, 3 runs (171 atoms): 43 to 168 s each on one H100.", "HSE06 relaxation and single point, in our DFT code, 3 runs (171 atoms): 22 to 62 s each on one H100.", "single points in HSE06, DD-PBE0, HISS, with the search for lower states, in our DFT code, 2 runs (171 atoms): 37 to 53 s each on one H200.", "HSE06 relaxation and single point, in our DFT code, 2 runs (171 atoms): 22 to 29 s each on one H200.", "r²SCAN force constants by finite differences, in our DFT code, 3 runs (171 atoms): 220 to 339 s each on 8 vCPUs (AMD EPYC, AMD EPYC 9755).", "the molecule O₂ in each method, in our DFT code (2 atoms): 88 s on one H200.", "the molecule H₂ in each method, in our DFT code (2 atoms): 43 s on one H200.", "r²SCAN relaxation and single point, in our DFT code (171 atoms): 12 s on one H200.", "single points in r²SCAN, HSE06, DD-PBE0, HISS, with the search for lower states, in our DFT code (171 atoms): 122 s on one H200.", "single points in HSE06, with the search for lower states, in our DFT code (171 atoms): 40 s on one H200."]}